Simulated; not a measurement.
{"film": "Mo", "face": "Mo(111)", "precursor": "MoF6", "co_reactants": ["HCOOH"], "about": "A calculated cycle of thermal atomic layer deposition (ALD), in growth on one face of the film itself, so it says nothing of nucleation on another material. Its values are calculated, and use a measurement only where they say so. The precursor and the process may never have been tried, and volatility wasn't calculated. * marks an adsorbed species, (g) a gas and (s) a solid. Formulas show which atoms are joined, and no multiple bonds.", "caveat": "In rev-vdW-DF2's tests of this slab with Cl, CO and an adatom, a finer k-mesh than the energies' moved an energy of adsorption by up to 0.03 eV (1.5%), a wider cell (where the site was the same) by 0.010 eV (0.6%), and more held layers by 0.06 eV (3.7%), where the percentages are of those energies' mean size.", "series": ["Thermal ALD on Mo(111) with HCOOH, in which the metal's precursor changes", "Thermal ALD on Mo(111) from MoF6, in which the co-reactant changes", "Thermal ALD from MoF6 and HCOOH, in which the film or its face changes"], "conditions": "MoF6 at 10 Pa for 2 s, then HCOOH at 100 Pa for 10 s, each followed by 5 s in vacuum.", "method": {"slab": "The slab was cut from the crystal at rev-vdW-DF2's lattice (a = 3.149 Å), and is 9.7 Å thick, with its lowest 50% of atoms held. In rev-vdW-DF2 its surface energy is 8% above that of the lowest face that was tried, (110).", "dft": "Plane-wave PAW DFT in our DFT code. Each adsorbed fragment and each step was calculated alone on a slab about 11 to 14 Å wide. Learned potentials proposed poses and paths, and rev-vdW-DF2 gave the structures and the adsorbates' harmonic vibrations. r²SCAN+rVV10, optB88-vdW and RPBE are single points on those. optB88-vdW is close kin to rev-vdW-DF2, so their agreement shows little. RPBE has no dispersion, and can leave a molecule unbound on those structures, which acts as a false barrier to its landing, so its kinetics means little for bulky precursors.", "network": "The steps were listed by rule: the loss of each ligand, the scissions of small fragments, chosen transfers of H and of ligands, and the ways to volatile products. A step outside that list may be faster. A metal complex or silane that any of our cycles doses is taken only in the pose in which it lands, even where a step makes it on the face. Some have a form that is lower by 0.2 to about 2 eV, so such a step can be far too slow. No step here joins C* to C2*, which can matter. ", "rates": "Harmonic transition-state theory, on the adsorbates' own modes less a saddle's lowest, with those under 50 cm⁻¹ raised to that, and ideal gases with their full entropy. There's no tunnelling, and equivalent paths count once. Diffusion and a molecule's landing in its adsorbed state are assumed to have no barrier. An atom joins or leaves a solid, with no barrier, as a bare adatom. On a flat face a lone one usually lies well above the solid, so the last ligand may leave more easily at a real step or island. A metal atom can also do so with one of the face's O, as at a kink, and in a further run with one halogen. Either can give etching, which may or may not be real. Where DFT's layers of a compound film's own elements, or of Al or Zn, gather into islands, atoms also pass straight between those and the solids, which can speed etching as well as growth, though a step's values are a lone adatom's. Other atoms first have to leave theirs.", "simulation": "Our own mean-field rate equations, with 15 sites a nm² and nothing fitted to measurements, ran from the clean face for up to 100 cycles. Residues can go on building up for thousands, so even a growth that isn't marked as still changing may later fall, or stop. By-products never return, one with a metal, Si or B but no C or H leaves no faster than its vapour pressure in that functional allows (where it isn't also a reactant, and the calculated solids and 100 Pa of O2 can make it up; RPBE's is often many powers of ten above the others', and can give false etching), and the face keeps its structure. In a cycle, residues stay on top and block the face, and a solid that their chemical potentials favour is only noted. The precursor was also run by itself, on the steps that all its cycles on this face share, and once more with its metal's carbides, nitrides, oxides and phosphides free to grow and one atomic layer of the film within reach. Any carbon of its own can also become graphite, with no barrier, in a third such run, and in no other. In those three its own O, and its N except on a nitride, are crowded as its other fragments are. No other solid has a surface of its own, so the model can miss the growth of an oxide that ends a real window. The cycles ended sooner only where they repeated exactly, or were very slow to integrate. Any others are marked as still changing if their deposit varied by over 5% plus 0.005 atoms a nm² in the last 30, unless they swing. A swing's mean can depend on the time steps. Bare foreign adatoms that are under 1e-20 a site name no solid, unless the face also holds islands of them, or bare carbon chains.", "crowding": "A fragment's binding weakens as in DFT's layers of it, or of one with the same two or more atoms other than H, and steeply beyond the densest, which a small cell can make too sharp for a large ligand. Any other, and NH3, is raised by the layer's spreading pressure times its van der Waals footprint, and if it's volatile by at most its binding. Any attraction in DFT's layers is left out, unless single atoms gather into islands. A gas with a calculated vapour pressure counts as volatile above 1e-4 Pa, a sharp switch that can itself start or stop the growth. Only this cycle's own layers lend their curves, so another cycle on this face may crowd the same fragment differently. A molecule that may lie on top of the layer takes almost no room, so one that evaporates slowly can pile up past a layer. A metal complex's saddle is raised as its reactants are, and any other by the mean of its two sides. There are no hydrogen bonds between unlike species, so NH3 and H2O are hindered too much. In 5678 of our rev-vdW-DF2 calculations of a fragment or a saddle in a layer of another, made after this rule was chosen, the mean rise was 0.52 eV, and 0.80 eV by this rule, whose mean error was 0.50 eV (77% of the rises' mean size). 40% of those layers were of O, CO, Cl or F, and 75% on pure metals. A full layer can jam, since a step's products need their whole size in it, which can give a false lack of growth. Growth can be very sensitive to those sizes: making one residue 7% smaller cut one cycle's a hundredfold, and giving fragments that differ only in H their own sizes, in place of one, moved some onsets by over 200 K, in several functionals alike. The model also assumes that H crowds only H, that bare metal atoms crowd only each other, that a co-reactant's own O, N, halogen, Si, B, Al or Zn species crowd only each other (but for O beside a halide or oxide precursor), and that all the rest crowd each other. In DFT's layers those groups do crowd each other. The assumption stands in for a real layer's defects and for reactions on top of it, so the groups' amounts can add up to more than a real face holds. One further run has a single group."}, "checks_against_measurements": ["This model missed our pass mark against published processes (70% of each outcome right, and temperatures within 50 K, better than guessing their median and 75% in order). So did an earlier version, whose cases guided its changes. It ran at its own doses, on flat faces, and is fitted to no case, but wasn't built blind to any. Growth counted, self-limited or not, at any temperature that the paper tried, unless one foreign solid stayed favoured. The figures are rev-vdW-DF2's. Its new cases are too few for a pass. Of 6 processes that grew the metal, it grew it in 3, but all of those are just old cases with one more dose. In 6 that grew an oxide or a nitride, it grew no metal, but nothing else either. For 7 precursors, its temperatures of decomposition were a mean 219 K from the published ones (42% of the absolute temperature; +162 K with its sign), or 120 K (23%; +40 K) if their carbon can become graphite, against 85 K for guessing their median. Many of the published ones are only upper bounds, and one is disputed. On the old cases, which are no test of the changes, it grew the metal in 19 of the 24 that did (RPBE in 4, and rev-vdW-DF2 in 2 if every adsorbate crowds every other), and wrongly in 3 of the 11 that didn't. It was off by 78 K (16%; +58 K) in 18 lowest reported temperatures of growth, against 47 K for guessing, and by 267 K (50%; +255 K) in 8 of decomposition, or 126 K (24%; +37 K) with graphite, against 86 K. Temperatures outside 50 to 650 °C count as those ends, and without graphite 9 of the 15 precursors didn't decompose below 650 °C. Most of the processes that grew the metal burn the ligands of Ru, Rh or Ir, and none confirms the model's growth from a chloride, or of a silicide or an aluminide.", "The model also missed our pass mark on published processes for Co, Cu, Ni, Pt, W and four nitrides, with no silicide or aluminide among them. They were listed beforehand, but the model was then changed after runs on closely related cycles, and a few weren't calculated. In rev-vdW-DF2 it grew the metal in 13 of 15 that did (7 if every adsorbate crowds every other, and 4 in RPBE), though two of those were only a Cu precursor's own decomposition. The count stayed at 13 until more of nitrogen's steps were added, which made it 14, but that came after these results had been seen, so the gain is no test. It grew the metal in just 2 of 12 more that had been set aside as poorer tests. It grew a conducting nitride in 2 of 10 that did, and only from 450 °C. Of 28 that gave an oxide, another nitride or nothing, it wrongly grew the conductor in 11 (4 with that crowding), and nothing in 14. With O₂ or O₃ as the only co-reactant, all 12 processes of Co, Cu, Ni and W really gave oxides, but it gave the metal in 7. It was off by a mean 122 K (23% of the absolute temperature; +89 K with its sign) in 11 lowest reported temperatures of growth, most of all on the nitrides, against 79 K for guessing their median. In 11 temperatures of decomposition, many only bounds and none on Cu or Ni, it was off by 264 K (51%; +264 K), or 135 K (26%; +84 K) with graphite, against 66 K. Those figures count as 650 °C the 2 that didn't grow below that, and the 7 that didn't decompose (1 with graphite).", "Against the tabulated enthalpies of 26 whole reactions of 12 precursors (halides, carbonyls and RuO₄), for each molecule of precursor, the mean absolute error was 1.57 eV (47% of the mean size) in rev-vdW-DF2, 1.59 (47%) in r²SCAN+rVV10, 1.94 (57%) in optB88-vdW and 1.76 (52%) in RPBE. Every one was too far uphill in every method, so the methods' spread doesn't show this error. VASP repeated three of them in all but RPBE, and was a further 0.05 to 0.36 eV uphill (2% to 13% of the error). In rev-vdW-DF2, 93 differences between them of over 0.3 eV (5.1 on average) were 15% off, and 95% had the right sign. So rev-vdW-DF2 missed our pass mark (0.5 eV and 15%). For 3 that burn two precursors' ligands, the mean absolute error was 5.53 eV (8.9% of the mean size) in rev-vdW-DF2, 4.46 (7.1%) in r²SCAN+rVV10, 5.67 (9.1%) in optB88-vdW and 4.88 (7.8%) in RPBE. So rev-vdW-DF2 missed our pass mark (the same).", "Against 15 barriers of small molecules on Ru, Rh, Ir and NiAl, derived from measurements (three are those of functionals that match molecular beams, one of them RPBE), the mean absolute error was 0.41 eV (46% of the mean size) in rev-vdW-DF2, 0.50 (55%) in r²SCAN+rVV10, 0.35 (39%) in optB88-vdW and 0.16 (18%) in RPBE. On average rev-vdW-DF2 put the 7 from the gas 0.56 eV (77%) too low, the 5 splittings on the surface 0.29 eV (31%) too low and the 3 recombinations 0.28 eV (22%) too high. In rev-vdW-DF2, 29 differences between them of over 0.2 eV (0.87 on average) were 58% off, and 86% had the right sign. So rev-vdW-DF2 missed our pass mark (0.2 eV and 25%, with differences under 50% off and 85% right in sign). RPBE met it. Trends between faces are barely tested. No measured case had a halogen, a precursor or a large ligand, or was on Mo or a silicide.", "Against 9 binding energies of H, O and small molecules on Ru, Rh and Ir, derived from measurements, the mean absolute error was 0.33 eV (29% of the mean size) in rev-vdW-DF2, 0.49 (43%) in r²SCAN+rVV10, 0.33 (29%) in optB88-vdW and 0.29 (25%) in RPBE. In rev-vdW-DF2, all of them were too strong. RPBE's error is mostly that of NH₃ and two alkanes, which it binds too weakly or not at all. In rev-vdW-DF2, 7 differences between them of over 0.2 eV (0.61 on average) were 25% off, and 100% had the right sign. So rev-vdW-DF2 missed our pass mark (0.2 eV and 25%, with differences under 50% off and 85% right in sign). Trends between faces are barely tested. No measured case had a halogen, a precursor or a large ligand, or was on Mo or a compound."], "this_network": {"fragments": 53, "steps": {"with a saddle": 82, "with no saddle on their lowest proposed path": 3, "with an estimated top": 2, "dropped, since a fragment of theirs falls apart by itself": 3}, "layers": 12}, "how_steps_are_given": "Each functional's list is the reaction energy and the barrier (electronic, in eV), and log10 of the rate constant per second at 200, 300 and 400 °C. All are for the bare face, and count from reactants that lie apart, so crowding changes them. A rate is the constant times each reactant's coverage, and a landing's is for one site at its dose's pressure. The bonds and the prefactor are rev-vdW-DF2's, and the prefactor goes with the electronic barrier at 300 °C. The lists of fastest steps rank only scissions, chosen transfers and desorption, and not additions or most other reverse steps, which may be faster.", "cycle": {"simulation": "rev-vdW-DF2's at 400 °C", "outcome": "etching, with solid MoO2 favoured", "route": "A closed route for one unit of film, which doesn't run at any useful rate. It's pieced together from the commonest steps in any of that simulation's cycles, with a preference for taking up a co-reactant and for ordinary by-products.", "net": {"reaction": "MoF6(g) + 3 HCOOH(g) → Mo(s) + 3 CO2(g) + 6 HF(g)", "electronic energy, and free energy at 200, 300 and 400 °C with each gas at 1 bar, in eV": {"rev-vdW-DF2": [1.48, -1.86, -2.51, -3.17], "r²SCAN+rVV10": [1.75, -1.59, -2.24, -2.9], "optB88-vdW": [1.77, -1.57, -2.22, -2.88], "RPBE": [0.79, -2.56, -3.21, -3.87]}, "agreement": "The functionals agree on the sign at 300 °C, where they differ by up to 0.99 eV, or 39% of its mean size.", "by_other_methods": {"about": "Enthalpy at 298 K, partly from measurement. The gases and the solid's free atoms are in each method, in Gaussians, with rev-vdW-DF2's vibrations. The atoms condense by their elements' measured enthalpies of sublimation (CRC Handbook, 2000), and a compound forms from its elements in rev-vdW-DF2. It has no spin–orbit coupling, whose lowering of a heavy atom would put deposition further downhill. No rate or simulation uses it. Against the tabulated enthalpies of 12 reductions of gaseous halides and oxides by H₂, the mean absolute error was 0.46 eV (20% of the mean size) in ωB97M-V, 0.55 (23%) in ωB97M(2) and 0.35 (15%) in CCSD(T). So ωB97M-V missed our pass mark (0.5 eV and 15%). On the 26 reactions by which the slabs' methods were checked, the mean absolute error was 0.72 eV (21% of the mean size) in ωB97M-V, 0.85 (25%) in ωB97M(2) and 0.32 (9.4%) in CCSD(T). On the 3 that burn ligands, the mean absolute error was 1.68 eV (2.7% of the mean size) in ωB97M-V, 1.68 (2.7%) in ωB97M(2) and 0.32 (2.1%) in CCSD(T) (on the 1 that gave a value). No scored case had Rh or Ir.", "enthalpy_at_25_°C_eV": {"CCSD(T)": -1.46, "ωB97M-V": -0.84, "ωB97M(2)": -0.66}}}, "doses": [{"dose": "MoF6", "sum": "MoF6(g) → Mo(s) + 6 F*", "steps": [{"step": "MoF6(g) → MoF6*", "rev-vdW-DF2": [-3.25, 0.0, 3.7, 3.7, 3.7], "r²SCAN+rVV10": [-4.07, 0.0, 3.7, 3.7, 3.7], "optB88-vdW": [-3.51, 0.0, 3.7, 3.7, 3.7], "RPBE": [-2.6, 0.0, 3.7, 3.7, 3.7]}, {"step": "MoF6* → MoF5* + F*", "rev-vdW-DF2": [-2.36, 0.08, 10.4, 10.5, 10.6], "r²SCAN+rVV10": [-2.43, 0.0, 12.9, 12.7], "optB88-vdW": [-2.21, 0.06, 10.6, 10.7, 10.8], "RPBE": [-1.73, 0.35, 7.5, 8.1, 8.6], "bonds_at_the_saddle": "Mo–F 2.20 Å", "log10_prefactor": 11.2}, {"step": "MoF5* → MoF3* + 2 F*", "note": "Its lowest proposed path had no saddle. Any further barrier is the height of a pose on that path over the lowest one. In DFT further bonds parted beyond its top. No minimum was found for MoF4*, whose pieces stand for it.", "rev-vdW-DF2": [-2.02, 0.1], "r²SCAN+rVV10": [-1.79, 0.13], "optB88-vdW": [-2.01, 0.12], "RPBE": [-2.52, 0.15], "log10_prefactor": 14.0}, {"step": "MoF3* → MoF2* + F*", "rev-vdW-DF2": [0.0, 0.18, 11.0, 11.3, 11.5], "r²SCAN+rVV10": [0.08, 0.24, 10.3, 10.8, 11.1], "optB88-vdW": [-0.01, 0.17, 11.1, 11.4, 11.6], "RPBE": [-0.1, 0.1, 11.8, 12.0, 12.1], "bonds_at_the_saddle": "Mo–F 3.01 Å", "log10_prefactor": 12.9}, {"step": "MoF2* → MoF* + F*", "rev-vdW-DF2": [0.12, 0.29, 9.8, 10.4, 10.8], "r²SCAN+rVV10": [0.23, 0.38, 8.9, 9.6, 10.1], "optB88-vdW": [0.1, 10.0, 10.5, 10.9], "RPBE": [0.02, 0.21, 10.7, 11.1, 11.4], "bonds_at_the_saddle": "Mo–F 3.20 Å"}, {"step": "MoF* → Mo* + F*", "rev-vdW-DF2": [0.3, 0.48, 7.8, 8.7, 9.3], "r²SCAN+rVV10": [0.43, 0.6, 6.5, 7.7, 8.4], "optB88-vdW": [0.27, 0.45, 8.1, 8.9, 9.5], "RPBE": [0.21, 0.42, 8.5, 9.2, 9.8], "bonds_at_the_saddle": "Mo–F 3.62 Å", "log10_prefactor": 12.9}, {"step": "Mo* → Mo(s)", "reaction_energy_eV": {"rev-vdW-DF2": -0.21, "r²SCAN+rVV10": -0.24, "optB88-vdW": -0.19, "RPBE": -0.17}}]}, {"dose": "HCOOH", "sum": "3 HCOOH(g) + 6 F* → 3 CO2(g) + 6 HF(g)", "steps": [{"step": "HCOOH(g) → HCOOH*", "times": "3", "rev-vdW-DF2": [-1.72, 0.0, 5.1, 5.0, 5.0], "r²SCAN+rVV10": [-1.97, 0.0, 5.1, 5.0, 5.0], "optB88-vdW": [-1.77, 0.0, 5.1, 5.0, 5.0], "RPBE": [-0.9, 0.0, 5.1, 5.0, 5.0]}, {"step": "HCOOH* → COOH* + H*", "times": "3", "rev-vdW-DF2": [-0.33, 0.38, 9.8, 10.3, 10.7], "r²SCAN+rVV10": [-0.42, 0.37, 9.9, 10.4, 10.7], "optB88-vdW": [-0.3, 0.45, 9.0, 9.7, 10.2], "RPBE": [-0.36, 0.4, 9.5, 10.1, 10.5], "bonds_at_the_saddle": "C–H 1.31 Å", "log10_prefactor": 13.6}, {"step": "COOH* → CO2* + H*", "times": "3", "rev-vdW-DF2": [-1.06, 0.46, 9.7, 10.3, 10.7], "r²SCAN+rVV10": [-1.12, 0.52, 9.1, 9.8, 10.2], "optB88-vdW": [-1.09, 0.53, 9.0, 9.7, 10.2], "RPBE": [-1.08, 0.55, 8.8, 9.5, 10.0], "bonds_at_the_saddle": "O–H 1.24 Å", "log10_prefactor": 14.3}, {"step": "CO2* → CO2(g)", "times": "3", "rev-vdW-DF2": [2.0, 2.0, -4.9, -1.3, 1.3], "r²SCAN+rVV10": [2.23, 2.23, -7.4, -3.3, -0.4], "optB88-vdW": [2.03, 2.03, -5.2, -1.5, 1.1], "RPBE": [1.29, 1.29, 2.6, 5.0, 6.6], "log10_prefactor": 16.4}, {"step": "F* + H* → HF*", "times": "6", "rev-vdW-DF2": [1.51, 1.6, -3.3, -0.4, 1.7], "r²SCAN+rVV10": [1.59, 1.7, -4.3, -1.3, 0.9], "optB88-vdW": [1.6, 1.7, -4.3, -1.2, 1.0], "RPBE": [1.55, 1.69, -4.2, -1.2, 1.0], "bonds_at_the_saddle": "F–H 1.18 Å", "log10_prefactor": 13.7}, {"step": "HF* → HF(g)", "times": "6", "rev-vdW-DF2": [0.53, 0.53, 9.0, 9.9, 10.5], "r²SCAN+rVV10": [0.64, 0.64, 7.8, 8.9, 9.7], "optB88-vdW": [0.52, 0.52, 9.0, 9.9, 10.6], "RPBE": [0.26, 0.26, 11.9, 12.3, 12.6], "log10_prefactor": 14.5}]}]}, "competing_reactions": {"fastest_steps_of_each_reactant_and_ligand": {"MoF6*": [{"step": "MoF6* → MoF5* + F*", "values": "as above"}, {"step": "MoF6* + H* → MoF5* + HF*", "note": "Its top isn't a converged saddle, but is held where a learned potential's was. In DFT further bonds parted beyond its top.", "rev-vdW-DF2": [-0.85, 8.2, 8.7, 9.1], "r²SCAN+rVV10": [-0.84, 0.02, 10.9, 11.0, 11.0], "optB88-vdW": [-0.62, 0.25, 8.5, 8.9, 9.3], "RPBE": [-0.18, 0.59, 4.9, 6.0, 6.8], "log10_prefactor": 11.1}, {"step": "MoF6* → MoF6(g)", "rev-vdW-DF2": [3.25, 3.25, -20.0, -14.2, -10.0], "r²SCAN+rVV10": [4.07, 4.07, -28.7, -21.3, -16.1], "optB88-vdW": [3.51, 3.51, -22.8, -16.4, -12.0], "RPBE": [2.6, 2.6, -13.2, -8.5, -5.2], "log10_prefactor": 14.4}], "HCOOH*": [{"step": "HCOOH* → HCO* + OH*", "rev-vdW-DF2": [-0.77, 0.11, 12.4, 12.5, 12.6], "r²SCAN+rVV10": [-0.86, 0.14, 12.1, 12.3, 12.4], "optB88-vdW": [-0.74, 0.08, 12.7, 12.8, 12.9], "RPBE": [-0.73, 0.08, 12.7, 12.8, 12.9], "bonds_at_the_saddle": "C–O 1.86 Å", "log10_prefactor": 13.5}, {"step": "HCOOH* → COOH* + H*", "values": "as above"}, {"step": "HCOOH* → HCOO* + H*", "rev-vdW-DF2": [-1.06, 0.5, 9.0, 9.6, 10.1], "r²SCAN+rVV10": [-1.19, 0.52, 8.8, 9.5, 9.9], "optB88-vdW": [-1.1, 0.6, 7.9, 8.8, 9.4], "RPBE": [-1.08, 0.61, 7.8, 8.7, 9.3], "bonds_at_the_saddle": "O–H 1.30 Å", "log10_prefactor": 14.0}, {"step": "HCOOH* → HCOOH(g)", "rev-vdW-DF2": [1.72, 1.72, -1.0, 2.1, 4.3], "r²SCAN+rVV10": [1.97, 1.97, -3.7, -0.1, 2.4], "optB88-vdW": [1.77, 1.77, -1.5, 1.7, 3.9], "RPBE": [0.9, 0.9, 7.7, 9.3, 10.4], "log10_prefactor": 17.3}]}, "the_precursor_alone": {"about": "One dose and purge of the precursor on the clean face at 400 °C, in rev-vdW-DF2's simulation.", "gases_given_off_less_taken_up_per_nm2": {"MoF5(g)": 46, "MoF6(g)": -42, "MoF4(g)": 0.0057}, "left_on_each_nm2": {"F*": 20, "Mo*": 0.97}, "doubt": "For its gases to leave at 400 °C, the model's crowding has to weaken their binding: MoF5's by at least 2.2 eV. On a real face they may stay, or react in another way.", "one_of_its_routes": "MoF6(g) → MoF5(g) + F*", "steps": [{"step": "MoF6(g) → MoF6*", "values": "as above"}, {"step": "MoF6* → MoF5* + F*", "values": "as above"}, {"step": "MoF5* → MoF5(g)", "rev-vdW-DF2": [4.95, 4.95, -33.0, -24.0, -17.7], "r²SCAN+rVV10": [5.63, 5.63, -40.2, -29.9, -22.7], "optB88-vdW": [5.0, 5.0, -33.5, -24.4, -18.0], "RPBE": [3.46, 3.46, -17.2, -10.9, -6.5], "log10_prefactor": 19.5}]}, "by_thermodynamics": {"about": "Each reactant's most favourable overall reaction by itself or with the film, whatever its rate, among the calculated solids and this network's gases, by rev-vdW-DF2's free energy at 300 °C.", "MoF6": "none", "HCOOH": {"reaction": "3 Mo(s) + HCOOH(g) → Mo2C(s) + MoO2(s) + H2(g)", "electronic energy, and free energy at 200, 300 and 400 °C with each gas at 1 bar, in eV": {"rev-vdW-DF2": [-2.92, -2.76, -2.68, -2.61], "r²SCAN+rVV10": [-3.05, -2.89, -2.81, -2.74], "optB88-vdW": [-3.18, -3.03, -2.95, -2.87], "RPBE": [-1.71, -1.56, -1.48, -1.4]}, "agreement": "The functionals agree on the sign at 300 °C, where they differ by up to 1.47 eV, or 59% of its mean size."}}, "decomposition_in_the_gas": {"method": "Single points in Gaussian bases in our DFT code, on PBE0-D3(BJ) structures, for the single steps that a search with the learned potential OrbMol-v2 found likeliest. Saddles have transition-state theory's rates, and bonds that break without one a ceiling, from rejoining at every collision. The rates are for 10 Pa of the vapour in 100 Pa of N2, and are forward ones alone, so less is lost where the products rejoin. Surfaces, chains and routes of several steps aren't counted, and can be far faster. Against 5 measured rates of silanes' and aluminium alkyls' eliminations at high pressure, the rates were off by a mean factor of 18.1 in ωB97M-V, 19.8 in PBE0-D3(BJ) and 86.0 in r²SCAN-D4. As free-energy barriers, in ωB97M-V, 8 differences between them of over 0.2 eV (0.68 on average) were 29% off, and 100% had the right sign. So ωB97M-V missed our pass mark (tenfold, with differences under 50% off and 85% right in sign). No transition metal's rate was checked, nor the slowing at low pressure. These rates aren't in the simulation.", "MoF6": {"fastest_at_400_°C": "MoF6 → MoF5 + F", "log10 of a ceiling on the calculated channels' forward rate per second at 200, 300 and 400 °C": {"ωB97M-V": [-19.4, -12.8, -8.2], "PBE0-D3(BJ)": [-20.0, -13.2, -8.6], "r²SCAN-D4": [-26.0, -18.2, -12.8], "ωB97M(2)": [-21.4, -14.5, -9.6], "CCSD(T)": [-19.9, -13.2, -8.6]}}, "HCOOH": {"fastest_at_400_°C": "HCOOH → H2O + CO", "log10 of the calculated channels' forward rate per second at 200, 300 and 400 °C": {"ωB97M-V": [-18.4, -9.4], "PBE0-D3(BJ)": [-18.0, -12.8, -9.1], "r²SCAN-D4": [-16.7, -11.7, -8.2], "ωB97M(2)": [-18.3, -9.3], "CCSD(T)": [-18.4, -9.3]}}}}, "simulated_growth": {"about": "Simulated every 25 °C. Growth is the metal's atoms a nm² in the last cycle, and counts from 0.15. It's unlimited, as in chemical vapour deposition, if it's over 30 or if a dose of the precursor by itself still deposits over a quarter as much after 200 to 1,900 s of it, on the shared steps, which lack any traps or routes that this cycle's add. That deposit may then still be changing, by tenfold or more. What one reactant deposits otherwise is named at about that share, and etching is a net loss of the metal. Such rates assume an endless supply of gas. Self-limited growth needn't be saturated, since the cycle may clear the residues that stop a reactant by itself. A window is where growth is self-limited, the metal's share of the deposit is within 9 at.% of the film's, the precursor doesn't go on depositing with its residues, and no foreign solid is named. One is named only if it's favoured at the end of every dose (in unlimited growth, of the precursor's), among the elements and the incomplete set of compounds, nearly all binary, that were calculated. The face also has to hold over one atom a nm² of each of its foreign elements, even if only in whole ligands, so a solid may be favoured within a window too. Of several, the one that gains most for each of its atoms is named, though another may be more stable. Where the cycles swing, and no solid passes that test in all of them, one that passes it in over half of them is named. All four functionals put every checked deposition from a halide, a carbonyl or RuO4 too far uphill, by about half of its enthalpy's mean size, so a lack of growth, or etching, may be false even where they agree.", "doubt": "MoO2 leaves as fast as its vapour pressure in the model allows at 625 to 650 °C in RPBE. That rate is an upper bound, and the pressure can be several powers of ten off, so any etching, onset or end of growth there is unsure. At 125 to 175 °C in rev-vdW-DF2; 150 °C in optB88-vdW the cycles don't settle, but swing, and their mean is given. Such swings need the model's uniform layer, and may not be real. Near or below the simulated amounts of F*, DFT's layers rebuild the face or react, so their saturation is unsure, and a real face may go on reacting.", "rev-vdW-DF2": {"outcomes": {"50 to 75 °C": "no growth of Mo", "100 to 150 °C": "no growth of Mo, with solid MoF3 favoured", "175 to 200 °C": "etching", "225 to 250 °C": "no growth of Mo, with solid MoF3 favoured", "275 to 375 °C": "etching", "400 to 425 °C": "etching, with solid MoO2 favoured", "450 to 650 °C": "etching"}, "°C": [100, 150, 200, 250, 300, 350, 400], "Mo in a cycle": [0, -0.055, -2.4, -0.061, -5.0, -8.0, -7.2], "Mo from the precursor alone": [0, 0, 0, 0, 0, 0, 0], "where_the_layer_swings_from_cycle_to_cycle_so_that_the_last_ones'_mean_is_given": "75 to 175 °C", "at_250_°C_where_the_cycles_give_no_growth": {"left_on_each_nm2": {"F*": 14, "Mo*": 0.35}}}, "r²SCAN+rVV10": {"outcomes": {"50 to 75 °C": "no growth of Mo, with solid MoF3 favoured", "100 °C": "no growth of Mo, with solid MoO2 favoured", "125 to 300 °C": "no growth of Mo, with solid MoF3 favoured", "325 °C": "etching, with solid MoF3 favoured", "350 to 475 °C": "etching", "500 to 650 °C": "etching, with solid MoO2 favoured"}, "°C": [100, 150, 200, 250, 300, 350, 400], "Mo in a cycle": [0, 0, 0, 0, 0, -4.2, -6.7], "Mo from the precursor alone": [0, 0, 0, 0, 0, 0, 0], "still_changing_in_the_last_cycle": "650 °C", "where_the_layer_swings_from_cycle_to_cycle_so_that_the_last_ones'_mean_is_given": "75 and 325 °C", "at_300_°C_where_the_cycles_give_no_growth": {"left_on_each_nm2": {"F*": 20, "Mo*": 0.27}}}, "optB88-vdW": {"outcomes": {"50 to 100 °C": "no growth of Mo, with solid MoO2 favoured", "125 °C": "no growth of Mo, with solid MoF3 favoured", "150 °C": "etching, with solid MoF3 favoured", "175 to 225 °C": "no growth of Mo, with solid MoF3 favoured", "250 to 350 °C": "etching", "375 to 500 °C": "etching, with solid MoO2 favoured", "525 to 650 °C": "etching"}, "°C": [100, 150, 200, 250, 300, 350, 400], "Mo in a cycle": [0, -0.4, -0.005, -4.1, -6.8, -7.0, -5.3], "Mo from the precursor alone": [0, 0, 0, 0, 0, 0, 0], "where_the_layer_swings_from_cycle_to_cycle_so_that_the_last_ones'_mean_is_given": "75 to 200 °C", "at_225_°C_where_the_cycles_give_no_growth": {"left_on_each_nm2": {"Mo*": 0.38}}}, "RPBE": {"outcomes": {"50 °C": "no growth of Mo", "75 to 150 °C": "no growth of Mo, with solid MoF3 favoured", "175 to 200 °C": "etching, with solid C favoured", "225 to 650 °C": "etching"}, "°C": [100, 150, 200, 250, 300, 350, 400], "Mo in a cycle": [0, -0.025, -170, -160, -130, -200, -420], "Mo from the precursor alone": [0, 0, -220, -160, -130, -200, -420], "still_changing_in_the_last_cycle": "175 to 200 °C", "at_150_°C_where_the_cycles_give_no_growth": {"left_on_each_nm2": {"F*": 11, "Mo*": 0.33}}}, "rev-vdW-DF2, if every adsorbate crowds every other": {"50 °C": "no growth of Mo, with solid MoO2 favoured", "75 to 150 °C": "no growth of Mo, with solid MoF3 favoured", "175 to 200 °C": "etching", "225 °C": "etching, with solid MoF3 favoured", "250 °C": "no growth of Mo, with solid MoF3 favoured", "275 °C": "etching, with solid MoF3 favoured", "300 to 650 °C": "etching"}, "rev-vdW-DF2, if a metal atom can join or leave the film with one halogen, as at a kink": {"50 to 75 °C": "no growth of Mo", "100 to 650 °C": "etching"}}, "one_simulated_cycle": {"about": "Cycle 100 of rev-vdW-DF2's simulation at 400 °C, on each nm². Only the largest amounts are given.", "doses": [{"dose": "MoF6", "gases_given_off_less_taken_up": {"MoF6(g)": -14, "MoOF4(g)": 9.7, "MoF5(g)": 5.7, "MoO2F2(g)": 0.07}, "left_after_its_purge": {"F*": 19, "O*": 1.1, "Mo*": 0.97}}, {"dose": "HCOOH", "gases_given_off_less_taken_up": {"HCOOH(g)": -54, "H2(g)": 54, "CO2(g)": 35, "CO(g)": 19, "MoO2F2(g)": 3.9, "MoOF4(g)": 1.2, "MoF6(g)": 0.85}, "left_after_its_purge": {"O*": 9.4, "Mo*": 0.97, "MoO2F*": 0.66, "MoO2*": 0.12}}], "atoms_still_piling_up_in_each_cycle": {"O": 0.0051}}, "simulated_window_up_to_400_°C": {"rev-vdW-DF2": "none", "r²SCAN+rVV10": "none", "optB88-vdW": "none", "RPBE": "none", "agreement": "No functional has one.", "rev-vdW-DF2, if every adsorbate crowds every other": "none", "rev-vdW-DF2, if a metal atom can join or leave the film with one halogen, as at a kink": "none"}}